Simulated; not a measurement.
{"formula": "SrCN2", "space_group": "Pnma", "property": "elastic stiffness", "method": {"name": "r²SCAN, from the stresses under strains of about 1% with the atoms relaxed, at 0 K", "program": "dft", "known_error": "In our tests of r²SCAN on semiconductors and insulators without moments, the bulk modulus was typically 6% from the measured one (167 crystals), and the shear modulus 4%, mostly too high (57)."}, "notes": ["The constants are the independent ones, in Voigt's notation, with x along a and y in the plane of a and b.", "The first three moduli are a polycrystal's, as Hill's means of Reuss's and Voigt's bounds, and they give the sound speeds and the Debye temperature. The hydrostatic bulk modulus is a single crystal's, in the limit of zero pressure. The minimum conductivity is Cahill's estimate of what vibrations alone would carry in the same solid fully disordered, at high temperature, and isn't the crystal's.", "An elastically stable crystal can still have unstable vibrations.", "The remaining notes are on the crystal's structure and ground state.", "The gap in r²SCAN is typically 20 to 30% too narrow, by our tests."], "values": {"bulk_modulus_GPa": 56.7, "shear_modulus_GPa": 17.3, "young_modulus_GPa": 47.0, "poisson_ratio": 0.36, "elastically_stable": true, "elastic_constants_GPa": {"C11": 84.8, "C12": 34.5, "C13": 57.6, "C22": 85.3, "C23": 39.5, "C33": 78.8, "C44": 12.7, "C55": 21.1, "C66": 17.5}, "density_g_per_cm3": 3.18, "hydrostatic_bulk_modulus_GPa": 56.5, "bulk_modulus_bounds_GPa": [56.5, 56.9], "shear_modulus_bounds_GPa": [16.4, 18.1], "universal_anisotropy_index": 0.51, "bulk_over_shear_modulus": 3.29, "young_moduli_along_x_y_z_GPa": [42.2, 64.8, 36.1], "linear_compressibilities_along_x_y_z_per_TPa": [5.36, 7.15, 5.19], "longitudinal_sound_speed_km_per_s": 5.01, "transverse_sound_speed_km_per_s": 2.33, "mean_sound_speed_km_per_s": 2.62, "debye_temperature_K": 306, "minimum_lattice_thermal_conductivity_W_per_m_K": 0.82}, "structure": {"cell": {"a": 12.448, "b": 3.966, "c": 5.401}, "sites": [["Sr", "4c", 0.1308, 0.25, 0.1131], ["C", "4c", 0.377, 0.25, 0.1143], ["N", "4c", 0.3274, 0.25, 0.9168], ["N", "4c", 0.4234, 0.25, 0.3151]], "relaxed_in": "r²SCAN", "starting_structure": "a calculated one from the Materials Project"}, "ground_state": {"method": "r²SCAN", "program": "dft", "energy_above_hull_meV_per_atom": 0, "magnetic_order": "none"}, "run_times": {"this_property": ["r²SCAN relaxation in a fixed cell for the elastic constants, 7 runs (16 atoms, 72 k-points): from 4 s (1 step) to 15 s (5 steps) on 16 vCPUs (AMD EPYC), summing to 67 s."]}}